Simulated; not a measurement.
{"film": "amorphous La₂Si₂O₇", "gas": "He", "method": "Plane-wave PAW DFT in VASP 6.6.1, at Γ, in fixed periodic cells with one neutral molecule or atom of the gas. The learned potential PET-MAD-S 1.6, with D3, proposed the sites and paths, and chose the optimiser's steps. Any structure here was then relaxed on r²SCAN+rVV10's own forces, with a cutoff of 400 eV and VASP's standard PAW datasets for most non-metals. Those settings also gave the vibrations, and leave multiple bonds such as N₂'s about 1% too long. Energies are single points at those structures, with more accurate datasets and a cutoff of 600 eV, in r²SCAN+rVV10, rev-vdW-DF2, PBE0-D3(BJ) and r²SCAN. The last lacks long-range dispersion, and any of them may prefer another site or path than the first's. Spin is assumed to be absent. Energies have no zero-point or thermal term, unless they say so.", "cells": "The film is modelled by 6 periodic cells, with no surface, which were chosen from 8 for a low energy, a wide gap and few dangling bonds. First the learned potential PET-MAD-S 1.6 quenched them from the melt at a median of about 70 K/ps, with springs to keep hot anions from pairing. r²SCAN, in an earlier build of our DFT code, then aged each by keeping whichever of over 100 local disturbances lowered it, and r²SCAN+rVV10 relaxed it to zero stress. This case tried 5 of them, with their atoms relaxed again in VASP.", "check_against_measurements": "This case has no verdict of its own. r²SCAN+rVV10's medians, with zero-point energy, were compared with measurements by marks that were set beforehand. For He, Ne, H₂, O₂, Ar and N₂ in plain, melt-quenched amorphous SiO₂ they're 0.07 eV from silica glass's heats of solution on average, and five bind too strongly. That passes the mark of 0.1 eV, but is 64% of their mean size, so it shows little more than that they're small. SiO₂ of ordinary density that was built by bond switching does the same.", "known_errors": "These are in r²SCAN+rVV10, with percentages of the values' mean size. A case's cells scatter by 0.12 eV (33%) on average, as a standard deviation, so a median of five is itself rough. In cells of 22 films, nearly all of light elements, eight k-points, relaxing at the final settings, or single points in a second code (our DFT code) each moved the value by at most 0.006 eV (under 2%) on average, as did eight copies of the cell with one molecule, in the learned potential. A harder search from another seed found a site more than 0.05 eV lower in 1 of 30 cells, by 0.38 eV (57% of that one).", "film_alone": {"atoms_in_a_cell": {"La": 20, "O": 70, "Si": 20}, "density_g_per_cm3": 4.71, "median_gap_at_Γ_eV": {"r²SCAN+rVV10": 4.51, "rev-vdW-DF2": 3.98, "PBE0-D3(BJ)": 6.59, "r²SCAN": 4.6}}, "definitions": "A cell's energy of solution is that of moving one molecule or atom from the vacuum to the lowest site found in that cell, and is negative where it binds. The gas has to stay whole, with no new covalent bond, though it may bind to a metal's ion, and H₂O, NH₃, HF and H₂ to any cation. The potential relaxed it from dozens of starts in each cell, and r²SCAN+rVV10 from the lowest few of those. A real film also has rare sites that cells so small lack, which could hold the first of a gas more tightly. The gas's vibrations are harmonic, with the film held. One whose force constant is negative or under 0.05 eV/Å² is listed as soft, and is raised to that wherever it's used. The film's strain energy is that of its atoms as they stand, with the gas taken away, minus the relaxed film's. Two of the film's atoms count as bonded up to 0.33 Å beyond their covalent radii's sum, but not a metal to a metal, Si or Ge, nor two cations that only share an edge. A bond is listed as broken or made only if their distance also changes by more than 0.5 Å.", "cells_with_a_value": 5, "median_energy_of_solution_eV": {"r²SCAN+rVV10": 0.02, "rev-vdW-DF2": 0.05, "PBE0-D3(BJ)": 0.03, "r²SCAN": 0.08}, "methods_with_dispersion_agree": {"on_the_sign": true, "spread_eV": 0.03}, "r²SCAN+rVV10's_median_with_the_gas's_zero-point_energy_eV": 0.06, "by_cell": {"cell 1": {"energy_above_the_free_gas_eV": {"r²SCAN+rVV10": 0.05, "rev-vdW-DF2": 0.09, "PBE0-D3(BJ)": 0.05, "r²SCAN": 0.11}, "r²SCAN+rVV10": {"zero-point_energy_above_the_free_gas's_eV": 0.04, "gas's_wavenumbers_per_cm": [190, 230, 290], "nearest_contacts_Å": "He···O 2.59, He···O 2.59, He···O 2.67, He···O 2.71, He···O 2.77, He···La 2.79", "gas's_Bader_charge": -0.02, "from_its_centre_to_the_untouched_film's_nearest_atom_Å": 2.55, "film's_largest_move_Å": "O 0.05", "film's_strain_energy_eV": 0.01, "film's_bonds_changed": "none", "film's_atoms_within_4_Å_of_that_centre": "O -2.41 0.46 0.82; O -0.22 2.32 1.13; O 1.54 -1.46 1.63; O 1.62 -0.61 -2.08; O 0.28 1.70 -2.16; La -0.44 -1.92 -1.98; O -0.62 -2.70 0.57; O -2.29 1.44 -1.48; Si -3.02 0.22 -0.65; O -2.62 -1.28 -1.16; Si 1.65 0.92 -2.64; Si 0.50 -2.73 1.75; Si -1.23 1.47 -2.76; O 2.16 1.38 2.20; La 1.91 2.94 0.16; O -1.24 -0.02 -3.41; La 3.15 -2.00 -0.02; Si -2.94 0.03 2.29; La 0.12 1.61 3.47; O 3.82 0.38 0.42; O 1.66 -3.22 -1.55; O 2.85 1.83 -2.08"}}, "cell 2": {"energy_above_the_free_gas_eV": {"r²SCAN+rVV10": 0.02, "rev-vdW-DF2": 0.05, "PBE0-D3(BJ)": 0.03, "r²SCAN": 0.08}, "r²SCAN+rVV10": {"zero-point_energy_above_the_free_gas's_eV": 0.04, "gas's_wavenumbers_per_cm": [150, 180, 260], "nearest_contacts_Å": "He···O 2.63, He···O 2.69, He···O 2.78, He···O 2.85, He···O 2.86, He···O 2.92", "gas's_Bader_charge": -0.02, "from_its_centre_to_the_untouched_film's_nearest_atom_Å": 2.62, "film's_largest_move_Å": "O 0.06", "film's_strain_energy_eV": 0.0, "film's_bonds_changed": "none", "film's_atoms_within_4_Å_of_that_centre": "O 0.14 -0.85 -2.49; O -2.22 0.33 -1.49; O -0.34 -1.62 2.23; O 1.51 2.08 1.24; O -0.11 0.78 2.74; O 2.47 -1.53 0.19; O -1.31 2.35 1.27; O -2.41 -1.89 0.06; Si 0.14 2.26 2.08; La 1.98 -0.40 2.35; O -0.59 2.32 -1.98; La -2.29 -0.36 2.20; La 1.41 1.22 -2.68; O 3.09 0.78 -0.97; Si -3.14 -0.92 -0.99; Si -2.14 1.91 -1.89; Si 3.52 -0.76 -0.72; La 1.28 -2.90 -2.03"}}, "cell 3": {"energy_above_the_free_gas_eV": {"r²SCAN+rVV10": -0.05, "rev-vdW-DF2": -0.04, "PBE0-D3(BJ)": -0.05, "r²SCAN": 0.01}, "r²SCAN+rVV10": {"zero-point_energy_above_the_free_gas's_eV": 0.02, "gas's_wavenumbers_per_cm": [70, 120, 140], "nearest_contacts_Å": "He···La 2.96, He···O 2.97, He···O 2.99, He···O 3.08, He···O 3.11, He···O 3.22", "gas's_Bader_charge": -0.02, "from_its_centre_to_the_untouched_film's_nearest_atom_Å": 2.96, "film's_largest_move_Å": "O 0.02", "film's_strain_energy_eV": 0.0, "film's_bonds_changed": "none", "film's_atoms_within_4_Å_of_that_centre": "La -2.66 -1.08 0.74; O 1.05 1.05 -2.58; O 0.60 2.50 1.54; O -1.74 -2.44 -0.67; O 1.35 -2.78 0.34; O -0.65 -0.89 -3.02; Si -0.86 2.96 0.96; O -1.09 2.99 -0.64; O -1.41 -0.12 2.99; O 2.71 -1.05 1.58; La 0.57 -2.68 -1.93; O -2.14 2.10 1.54; O 2.96 -1.32 -1.17; Si 2.79 -2.05 0.27; La 0.76 1.01 3.43; Si 0.52 0.00 -3.68; O -3.74 0.03 -1.04; O -1.27 -2.65 2.58"}}, "cell 4": {"energy_above_the_free_gas_eV": {"r²SCAN+rVV10": -0.01, "rev-vdW-DF2": 0.0, "PBE0-D3(BJ)": -0.02, "r²SCAN": 0.05}, "r²SCAN+rVV10": {"zero-point_energy_above_the_free_gas's_eV": 0.03, "gas's_wavenumbers_per_cm": ["soft", 160, 220], "nearest_contacts_Å": "He···O 2.74, He···O 2.78, He···O 2.85, He···O 2.88, He···O 2.92, He···O 3.02", "gas's_Bader_charge": -0.02, "from_its_centre_to_the_untouched_film's_nearest_atom_Å": 2.72, "film's_largest_move_Å": "O 0.04", "film's_strain_energy_eV": 0.0, "film's_bonds_changed": "none", "film's_atoms_within_4_Å_of_that_centre": "O 1.65 1.76 1.30; O -1.27 -1.93 -1.56; O 0.13 -0.70 2.76; O 0.02 0.64 -2.81; O -1.00 2.11 1.75; O -2.20 1.43 -1.50; O -2.22 -1.93 1.06; O 0.00 -3.11 0.35; Si -1.49 -2.75 -0.20; Si -0.90 1.90 -2.43; O -0.14 2.97 -1.42; O 2.75 -1.06 -1.54; Si 0.48 2.57 2.17; La 1.20 -2.78 -1.80; La 2.38 -0.17 2.86; Si -3.48 -0.85 1.05; O -3.68 -0.52 -0.51; O -3.25 0.53 1.88; La 2.54 1.06 -2.64; Si 3.17 2.22 0.76; O 3.21 2.15 -0.83; O 2.41 -2.60 1.79"}}, "cell 5": {"energy_above_the_free_gas_eV": {"r²SCAN+rVV10": 0.12, "rev-vdW-DF2": 0.16, "PBE0-D3(BJ)": 0.1, "r²SCAN": 0.17}, "r²SCAN+rVV10": {"zero-point_energy_above_the_free_gas's_eV": 0.05, "gas's_wavenumbers_per_cm": [180, 240, 320], "nearest_contacts_Å": "He···O 2.54, He···O 2.55, He···O 2.58, He···O 2.63, He···Si 2.71, He···O 2.78", "gas's_Bader_charge": -0.02, "from_its_centre_to_the_untouched_film's_nearest_atom_Å": 2.43, "film's_largest_move_Å": "O 0.15", "film's_strain_energy_eV": 0.02, "film's_bonds_changed": "none", "film's_atoms_within_4_Å_of_that_centre": "O 0.25 1.77 1.80; O 0.01 -0.09 -2.55; O 0.18 -1.83 1.81; O -2.23 0.66 -1.22; Si 0.92 -2.50 0.51; O 2.54 1.07 -0.35; O 2.31 -1.60 0.41; Si -1.59 0.01 -2.54; O 0.22 -2.89 -0.83; O -2.37 -1.28 1.63; Si 3.19 -0.17 0.35; Si -1.19 -1.61 2.67; Si -0.50 3.09 1.20; La -3.25 0.72 0.94; O -1.97 2.87 0.53; O 0.61 3.74 0.22; La 2.50 2.76 1.35; La 0.74 2.02 -3.36"}}}, "run_times": ["r²SCAN+rVV10 relaxation and vibrations of the free gas, in VASP (1 atoms): 45 s on 16 vCPUs (AMD EPYC).", "single points in r²SCAN+rVV10, then rev-vdW-DF2, then r²SCAN, then PBE0-D3(BJ), in VASP, 16 runs (1 to 111 atoms): 185 to 9,899 s each on 16 vCPUs (AMD EPYC, Intel Xeon).", "r²SCAN+rVV10 relaxation of the film alone, in VASP, 9 runs (110 atoms): 386 to 2,572 s each on 16 vCPUs (AMD EPYC, Intel Xeon).", "the search for sites and paths with the learned potential PET-MAD-S 1.6, 5 runs (111 atoms): 1,077 to 5,127 s each on 16 vCPUs (AMD EPYC).", "r²SCAN+rVV10 relaxation of the gas at a site, in VASP, 20 runs (111 atoms): 386 to 8,248 s each on 16 vCPUs (AMD EPYC, Intel Xeon).", "r²SCAN+rVV10 search for the saddle at a top, in VASP, 32 runs (111 atoms): 675 to 16,836 s each on 16 vCPUs (AMD EPYC, Intel Xeon).", "r²SCAN+rVV10 relaxations from both sides of the highest top, in VASP, 5 runs (111 atoms): 2,668 to 4,360 s each on 16 vCPUs (AMD EPYC, Intel Xeon).", "single points in r²SCAN+rVV10, in VASP, 10 runs (110 atoms): 657 to 1,810 s each on 16 vCPUs (AMD EPYC, Intel Xeon).", "r²SCAN+rVV10 vibrations of the gas in the held film, in VASP, 10 runs (111 atoms): 620 to 4,368 s each on 16 vCPUs (AMD EPYC).", "a search for the saddle at a top, in VASP, with no result as it passed its time limit: 28,804 s on 16 vCPUs (Intel Xeon).", "r²SCAN+rVV10 search for the saddle at a top, in VASP (111 atoms): 5,445 s on 32 vCPUs (AMD EPYC)."]}